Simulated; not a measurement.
{"formula": "ScNi2RhB", "space_group": "P4/mmm", "property": "electric field gradients and quadrupole couplings", "method": {"name": "r²SCAN", "program": "our DFT code", "known_error": "In our tests on 74 crystals, none a known magnet or with a U, 83 quadrupole couplings lay typically 10% from the measured ones, but small ones can be far off, and in four salts with nearly degenerate d orbitals Fe's Mössbauer splittings were mostly 1.6 to 3 times too large."}, "notes": ["The gradients are for atoms at rest. Vzz is the tensor's principal value of largest size. A coupling is the size of eQVzz/h, for the isotope's tabulated quadrupole moment Q (Stone, IAEA, INDC(NDS)-0833, 2021).", "The gradient at Ni is less sure than the known error says. In our repeats of gradients over 0.3 × 10²¹ V/m² that passed our other checks, our DFT code's and VASP's sizes differed by over a quarter at 17 of 48 sites of Ni and 12 of 44 of Ir, against 4% of all others.", "The gradients are those of the magnetic state, whose order, uneven filling of the orbitals or slight distortion can give a site a gradient or an asymmetry that the structure's symmetry forbids. Where it makes a site's atoms differ, the largest is given. An NQR line leaves out the hyperfine field of that order, which would split it."], "caution": "Some of these results are doubtful; see the notes after them.", "structure": {"cell": {"a": 3.9, "c": 4.068}, "sites": [["Sc", "1a", 0, 0, 0], ["Ni", "2e", 0, 0.5, 0.5], ["Rh", "1c", 0.5, 0.5, 0], ["B", "1d", 0.5, 0.5, 0.5]], "relaxed_in": "r²SCAN", "starting_structure": "a calculated one from the Alexandria database"}, "values": {"sites": {"Sc": {"Vzz_1e21_V_per_m2": 1.89, "asymmetry": 0.0, "isotope": "45Sc", "quadrupole_coupling_size_MHz": 10.1, "highest_NQR_line_MHz": 2.16}, "Ni": {"Vzz_1e21_V_per_m2": 0.8, "asymmetry": 0.82, "isotope": "61Ni", "quadrupole_coupling_size_MHz": 3.14, "highest_NQR_line_MHz": 1.74}, "Rh": {"Vzz_1e21_V_per_m2": -5.35, "asymmetry": 0.0}, "B": {"Vzz_1e21_V_per_m2": -0.06, "asymmetry": 0.0, "Vzz_axis": "along c (towards a neighbouring Rh)", "isotope": "11B", "quadrupole_coupling_size_MHz": 0.063, "highest_NQR_line_MHz": 0.031}}}, "ground_state": {"method": "r²SCAN", "program": "our DFT code", "energy_above_hull_meV_per_atom": 97, "magnetic_order": "antiferromagnetic", "kind_of_order_is_decided_in_this_method": false}, "notes_on_the_results": {"notes": ["By Löwdin's projections, B's p orbital along the axis of Vzz holds 0.97 electrons, and the two across it 0.98 each on average. These counts move charge from anions to cations, so they compare only between sites with like neighbours, and to about 0.03 electron. In our tests an imbalance of under 0.2 electron followed the gradient poorly.", "At Sc, Ni and Rh, a coarser mesh of k-points may change the gradient by up to a quarter, or by 0.04 × 10²¹ V/m² where it is small.", "Where the asymmetry is near 1, Vzz's sign and axis say little.", "The remaining notes are on the crystal's structure and ground state.", "The magnetic order is undecided, since the lowest states are too close to rank with confidence. DFT often gives a metal weak moments that the real one lacks, so this one's may not be real."]}, "run_times": {"this_property": ["Our DFT code, r²SCAN single point with electric field gradients, 2 runs (5 atoms, spin-polarised): 57 s (6,300 k-points) and 66 s (2,816 k-points) on 16 vCPUs (AMD EPYC).", "Our DFT code, r²SCAN single point (5 atoms, 1,400 k-points, spin-polarised): 1.7 min on 4 vCPUs (Intel Xeon).", "Together these used 40 vCPU-minutes."]}}